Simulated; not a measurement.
{"formula": "Sc2HfNbN4", "space_group": "P2/m", "property": "electric field gradients and quadrupole couplings", "method": {"name": "r²SCAN", "program": "dft", "known_error": "In our tests on 74 crystals, 83 quadrupole couplings of various elements lay typically 10% from the measured ones, and within 25% four times in five, though small ones can be far off."}, "notes": ["The gradients are for atoms at rest. Vzz is the tensor's principal value of largest size. A coupling is the size of eQVzz/h, for the isotope's tabulated quadrupole moment Q (Stone, IAEA, INDC(NDS)-0833, 2021). A site's number counts its element's sites in the structure's order.", "Spin–orbit coupling is left out, which can move the gradients at and beside Hf. In our tests it moved some heavy elements' by next to nothing, and Bi's in Bi₂Se₃ by over half."], "caution": "Some of these results are doubtful; see the notes after them.", "values": {"sites": {"Sc1": {"Vzz_1e21_V_per_m2": -0.2, "asymmetry": 0.99, "isotope": "45Sc", "quadrupole_coupling_size_MHz": 1.05, "highest_NQR_line_MHz": 0.201}, "Sc2": {"Vzz_1e21_V_per_m2": -0.38, "asymmetry": 0.42, "isotope": "45Sc", "quadrupole_coupling_size_MHz": 2.03, "highest_NQR_line_MHz": 0.427}, "Hf": {"Vzz_1e21_V_per_m2": -2.76, "asymmetry": 1.0, "isotope": "177Hf", "quadrupole_coupling_size_MHz": 225, "highest_NQR_line_MHz": 43.0}, "Nb": {"Vzz_1e21_V_per_m2": 1.5, "asymmetry": 0.85, "Vzz_axis": "along b", "isotope": "93Nb", "quadrupole_coupling_size_MHz": 11.6, "highest_NQR_line_MHz": 1.81}, "N1": {"Vzz_1e21_V_per_m2": 0.5, "asymmetry": 0.07, "isotope": "14N", "quadrupole_coupling_size_MHz": 0.249, "highest_NQR_line_MHz": 0.191}, "N2": {"Vzz_1e21_V_per_m2": -0.44, "asymmetry": 0.41, "isotope": "14N", "quadrupole_coupling_size_MHz": 0.217, "highest_NQR_line_MHz": 0.185}}}, "structure": {"cell": {"a": 5.468, "b": 3.15, "c": 5.504, "beta": 109.3}, "sites": [["Sc", "1a", 0, 0, 0], ["Sc", "1e", 0.5, 0.5, 0], ["Hf", "1f", 0, 0.5, 0.5], ["Nb", "1g", 0.5, 0, 0.5], ["N", "2m", 0.2476, 0, 0.7469], ["N", "2n", 0.2497, 0.5, 0.2517]], "relaxed_in": "r²SCAN", "starting_structure": "a calculated one from the Alexandria database"}, "ground_state": {"method": "r²SCAN", "program": "dft", "energy_above_hull_meV_per_atom": 76, "magnetic_order": "none"}, "notes_on_the_results": {"notes": ["By Löwdin's projections, Nb's d orbitals hold 3.83 electrons, and dxy + dx²−y² − (dxz + dyz)/2 − dz² is +0.06, with z along the axis of Vzz. These counts move charge from anions to cations, so they compare only between sites with like neighbours, and to about 0.03 electron. A positive imbalance makes Vzz more positive, but uneven p orbitals, which aren't counted, often outweigh it.", "At Sc1, Sc2, Hf, N1 and N2, a coarser mesh of k-points may change the gradient by up to a quarter, or by 0.04 × 10²¹ V/m² where it is small.", "Where the asymmetry is near 1, Vzz's sign and axis say little."]}, "run_times": {"this_property": ["r²SCAN single point with electric field gradients, 2 runs (8 atoms): 14 s (1,920 k-points) and 23 s (4,290 k-points) on 16 vCPUs (AMD EPYC).", "r²SCAN single point (8 atoms, 960 k-points): 11 s on 16 vCPUs (AMD EPYC).", "Together these used 13 vCPU-minutes."]}}